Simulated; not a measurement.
{"material": "amorphous SiO₂/largely crystalline HfO₂ with an oxide layer of 75% Sc and 25% C", "family": "dipole layers between amorphous silica and largely crystalline hafnia", "design": {"dopant": "Sc", "codopant": "C", "share": 25}, "added_cations_1e14_per_cm2": {"C": 1.81, "Sc": 5.44}, "method": "Learned potentials made this structure. NEP89 quenched the two films, and PET-MAD relaxed them, and then, with every mass set to 25 u, melted the middle of the stack at 5000 K, held it at 3200 K for 4.5 ps, cooled it to 1400 K in 9 ps and then to 100 K, and relaxed it. r²SCAN at 500 eV (PAW, Γ point, dipole correction) then relaxed it for up to 12 steps, towards 0.12 eV/Å. Atoms tagged 0 stayed where the potentials put them, and those tagged 2 moved as one body. The undoped stacks' and crystalline oxides' values were calculated beforehand in the DFT code, with the same PAW files. A threshold shift is the vacuum step of a blank, which is the same stack with a layer of HfO₂, less this stack's. In trials with C alone, no chain of bonds joined the silica to the hafnia in 12 of 16 cells. The shift of such a cell is that of two separate faces with the oxide between them, and not of a bonded gate stack. About half of the carbon was free CO₂.", "check_against_measurements": "This method missed its check: for six elements, differences between mean shifts were 0.32 V off, where 0.25 was allowed and predicting no change gives 0.44. That supports a large change's direction, and not its size. The other quantities are unchecked. No measured shift was compared for C. Measured with Sc alone, in other stacks: −0.05 V for a whole film of its oxide, with fixed charge taken out (Adachi et al., ECS Transactions 11(4), 157, 2007).", "limits": "There is no silicon channel, gate metal or fixed charge, and the layer was put at the interface by hand. The potentials have no explicit long-range electrostatics. PET-MAD's energies favour large dipoles more than r²SCAN's do, so it probably exaggerates differences between layers. The slab's free faces can set its gap. The melt's height is fixed by an assumed volume for each oxide, which the added thickness mostly repeats.", "note": "This is one small glass. Its step scatters from glass to glass by 0.6 to 1.2 V, depending on the layer, so only the mean of many is a prediction. A state's shares are as the DFT code divides it among the atoms, and another division would give other shares.", "zero_of_the_shifts": "The blank only adds HfO₂ to HfO₂, which should shift nothing, yet its vacuum step lies 0.26 ± 0.05 V from that of the stack with no layer, for an unknown cause. So the zero of these shifts is unsure by about that much, and those from the blank were mostly more negative than the measured ones. This layer's mean shift is negative from the blank and positive from the stack with no layer, so the calculation doesn't show which way it moves a threshold.", "threshold_shift_of_all_cells_V": {"mean": -0.112, "standard_error": 0.085, "cells": 128, "mean_from_the_stack_with_no_layer": 0.152}, "r2SCAN": {"vacuum_step_hafnia_less_silica_eV": -1.87, "slab_gap_eV": 3.84, "highest_filled_state_shares": {"O": 0.95, "Si": 0.0, "Hf": 0.05, "Sc": 0.0, "C": 0.0}, "lowest_empty_state_shares": {"O": 0.3, "Si": 0.0, "Hf": 0.21, "Sc": 0.49, "C": 0.0}, "threshold_shift_V": 0.78, "largest_force_left_eV_per_angstrom": 0.473, "dopants": {"C": {"effective_coordination_number": 1.99, "oxygen_bond_angstrom": 1.164, "share_of_its_oxygens_on_Si": 0.0, "share_of_its_oxygens_on_Hf": 0.0}, "Sc": {"effective_coordination_number": 4.6, "oxygen_bond_angstrom": 2.068, "share_of_its_oxygens_on_Si": 0.4, "share_of_its_oxygens_on_Hf": 0.72}}, "Si_O_Si_bridges": 42, "oxygens_on_one_Si": 12, "O_O_bonds": 0}, "structure_from_the_learned_potentials": {"cell_angstrom": [10.5, 10.5, 29.0], "elements": "O O O Si O O Si Si O O O O O O Si O O Si Si O O O Si O O Si Si Si Si O O O Si Si O O O O O O O O O Si O Si O O O O O O Si Si Si O Si O Si O Si O O Si O Si Si O O O O O O O Hf Hf O O O Hf O O O Hf O Hf Hf O O O O Hf O Hf O O Hf O Hf O Hf O O Hf O Hf O O O O O O Hf O O O O Hf Hf Hf O O O O O Hf O Hf O O O Hf Hf Hf O O Hf O Hf O O O O O Sc O C O Sc Sc Sc O O Sc O Sc O O O O O O O O C", "tags": "010101000100110001111001111100000010100001110011001100111000000011110011212111122111122221111111211112222122122221112211222111121211211221221121111111111111111111111", "positions_angstrom": [[1.491, 1.993, 8.66], [1.753, 4.046, 10.12], [9.067, 2.102, 5.154], [9.621, 4.326, 15.188], [9.126, 8.83, 7.312], [1.44, 8.216, 12.165], [10.117, 4.784, 8.036], [3.852, 3.66, 6.323], [1.049, 8.034, 7.378], [4.923, 8.373, 10.101], [8.272, 7.332, 5.311], [5.706, 0.946, 7.881], [7.845, 1.932, 9.734], [0.407, 10.181, 8.483], [5.2, 6.271, 6.938], [8.322, 10.027, 5.116], [3.523, 3.583, 7.883], [0.987, 0.714, 9.525], [1.545, 4.436, 14.843], [0.691, 5.921, 11.441], [10.286, 8.699, 14.714], [2.605, 4.09, 5.411], [10.39, 8.672, 8.314], [2.289, 0.167, 10.35], [8.567, 3.128, 15.214], [9.01, 1.943, 10.951], [5.924, 9.525, 10.619], [0.314, 4.492, 10.754], [1.323, 4.971, 5.785], [8.034, 4.657, 5.508], [4.728, 7.453, 5.932], [4.507, 6.543, 8.385], [7.152, 0.854, 8.632], [3.943, 8.838, 6.228], [2.485, 7.384, 9.87], [4.949, 4.838, 6.233], [9.849, 4.952, 9.558], [9.481, 3.463, 7.332], [6.614, 1.457, 5.435], [8.233, 0.871, 7.413], [0.058, 4.29, 5.046], [7.009, 9.968, 9.478], [3.222, 1.275, 12.564], [3.81, 7.837, 9.056], [1.112, 4.947, 7.413], [1.286, 8.006, 5.766], [10.276, 1.022, 10.534], [3.679, 2.38, 10.15], [4.82, 10.1, 5.801], [6.773, 6.34, 7.199], [9.813, 3.349, 11.379], [10.441, 7.943, 9.784], [9.26, 3.594, 5.714], [5.319, 1.043, 6.291], [2.62, 3.07, 9.134], [6.904, 7.751, 14.31], [3.526, 1.004, 11.004], [9.29, 6.03, 7.396], [9.034, 8.709, 5.687], [0.013, 8.662, 5.038], [8.076, 6.075, 6.315], [2.578, 8.879, 5.377], [1.52, 6.485, 5.288], [8.101, 0.973, 5.79], [5.8, 0.674, 16.96], [1.141, 7.398, 10.808], [9.692, 9.716, 15.823], [4.964, 0.3, 10.912], [3.565, 8.89, 7.807], [4.25, 2.17, 5.895], [6.696, 9.141, 11.978], [8.317, 1.319, 12.262], [6.936, 5.431, 23.256], [3.374, 0.546, 15.556], [4.224, 5.668, 23.356], [2.968, 8.94, 19.427], [8.152, 1.629, 17.642], [6.006, 0.756, 14.232], [0.209, 4.343, 13.893], [4.341, 1.766, 23.395], [8.248, 0.317, 23.398], [9.024, 10.365, 19.174], [8.346, 1.528, 21.023], [10.324, 8.912, 18.98], [5.165, 6.795, 13.11], [7.006, 7.359, 22.569], [1.442, 3.624, 21.787], [5.303, 7.381, 23.789], [0.022, 3.549, 23.375], [3.227, 2.61, 17.546], [5.56, 6.198, 19.161], [1.413, 3.884, 18.144], [3.612, 0.033, 18.272], [7.315, 10.199, 18.005], [1.264, 10.059, 19.878], [5.071, 3.582, 19.666], [9.599, 9.139, 23.191], [2.759, 7.051, 20.386], [3.873, 5.466, 19.726], [10.469, 7.379, 20.157], [9.422, 1.891, 19.269], [8.065, 8.117, 23.962], [8.351, 6.241, 21.425], [9.214, 5.168, 22.95], [5.732, 2.015, 21.962], [4.905, 1.793, 18.538], [2.755, 2.175, 22.314], [4.935, 5.455, 21.541], [6.192, 0.42, 19.546], [2.37, 5.081, 22.793], [3.019, 0.058, 23.555], [8.524, 9.072, 21.48], [6.426, 3.937, 21.808], [0.338, 0.176, 16.373], [3.447, 9.745, 21.216], [0.781, 1.908, 18.359], [10.298, 6.828, 23.435], [4.214, 8.995, 23.025], [6.629, 4.772, 18.495], [4.172, 1.707, 14.21], [4.672, 3.716, 23.87], [5.532, 0.076, 23.516], [8.059, 3.355, 22.854], [1.465, 8.579, 17.899], [10.003, 3.863, 19.036], [9.464, 5.693, 19.698], [7.652, 4.162, 20.14], [9.426, 1.86, 22.732], [6.394, 8.65, 17.024], [0.247, 0.411, 23.343], [3.866, 7.881, 17.938], [7.07, 1.946, 15.776], [6.868, 0.175, 21.89], [2.29, 6.945, 17.004], [6.112, 5.571, 16.522], [2.918, 7.409, 23.251], [1.728, 0.279, 21.822], [0.799, 5.883, 18.06], [1.334, 6.886, 22.044], [5.839, 8.83, 21.622], [0.381, 1.91, 21.152], [0.122, 5.154, 21.397], [0.876, 8.855, 22.158], [5.516, 3.069, 14.958], [7.622, 6.947, 16.48], [5.479, 2.95, 12.269], [6.044, 7.293, 13.654], [8.169, 6.165, 18.254], [4.469, 9.362, 16.591], [7.516, 10.402, 13.265], [1.493, 7.966, 14.085], [8.98, 5.735, 15.539], [3.262, 5.206, 17.637], [2.018, 0.858, 17.125], [8.342, 0.032, 15.271], [4.606, 4.229, 16.247], [2.282, 4.09, 19.993], [2.971, 8.286, 15.499], [1.87, 6.026, 15.09], [6.014, 3.122, 17.379], [9.085, 8.795, 17.13], [0.579, 3.913, 16.147], [2.916, 3.592, 14.745], [5.843, 4.802, 10.93], [5.653, 3.874, 11.586]]}, "structure_after_r2SCAN": {"cell_angstrom": [10.5, 10.5, 29.0], "elements": "O O O Si O O Si Si O O O O O O Si O O Si Si O O O Si O O Si Si Si Si O O O Si Si O O O O O O O O O Si O Si O O O O O O Si Si Si O Si O Si O Si O O Si O Si Si O O O O O O O Hf Hf O O O Hf O O O Hf O Hf Hf O O O O Hf O Hf O O Hf O Hf O Hf O O Hf O Hf O O O O O O Hf O O O O Hf Hf Hf O O O O O Hf O Hf O O O Hf Hf Hf O O Hf O Hf O O O O O Sc O C O Sc Sc Sc O O Sc O Sc O O O O O O O O C", "tags": "010101000100110001111001111100000010100001110011001100111000000011110011212111122111122221111111211112222122122221112211222111121211211221221121111111111111111111111", "positions_angstrom": [[1.491, 1.993, 8.66], [1.758, 4.051, 10.114], [9.067, 2.102, 5.154], [9.381, 4.654, 15.118], [9.126, 8.83, 7.312], [1.327, 8.286, 12.12], [10.117, 4.784, 8.036], [3.852, 3.66, 6.323], [1.049, 8.034, 7.378], [4.9, 8.404, 10.112], [8.272, 7.332, 5.311], [5.706, 0.946, 7.881], [7.849, 1.929, 9.73], [0.415, 10.173, 8.506], [5.2, 6.271, 6.938], [8.322, 10.027, 5.116], [3.523, 3.583, 7.883], [0.985, 0.722, 9.537], [1.294, 4.742, 14.76], [0.711, 5.932, 11.42], [9.999, 9.015, 14.613], [2.605, 4.09, 5.411], [10.39, 8.672, 8.314], [2.297, 0.19, 10.354], [8.316, 3.466, 15.127], [9.01, 1.956, 10.95], [5.903, 9.558, 10.619], [0.321, 4.502, 10.746], [1.323, 4.971, 5.785], [8.034, 4.657, 5.508], [4.728, 7.453, 5.932], [4.507, 6.543, 8.385], [7.152, 0.854, 8.632], [3.943, 8.838, 6.228], [2.481, 7.405, 9.88], [4.949, 4.838, 6.233], [9.842, 4.943, 9.556], [9.481, 3.463, 7.332], [6.614, 1.457, 5.435], [8.233, 0.871, 7.413], [0.058, 4.29, 5.046], [6.994, 9.973, 9.479], [3.169, 1.454, 12.491], [3.808, 7.841, 9.055], [1.112, 4.947, 7.413], [1.286, 8.006, 5.766], [10.269, 1.02, 10.545], [3.706, 2.395, 10.09], [4.82, 10.1, 5.801], [6.773, 6.34, 7.199], [9.841, 3.35, 11.376], [10.412, 7.918, 9.763], [9.26, 3.594, 5.714], [5.319, 1.043, 6.291], [2.614, 3.08, 9.118], [6.819, 7.923, 14.257], [3.529, 1.057, 10.974], [9.29, 6.03, 7.396], [9.034, 8.709, 5.687], [0.013, 8.662, 5.038], [8.076, 6.075, 6.315], [2.578, 8.879, 5.377], [1.52, 6.485, 5.288], [8.101, 0.973, 5.79], [5.547, 1.024, 16.867], [1.118, 7.413, 10.785], [9.442, 10.012, 15.761], [4.961, 0.342, 10.942], [3.565, 8.89, 7.807], [4.25, 2.17, 5.895], [6.671, 9.222, 11.992], [8.287, 1.392, 12.268], [6.698, 5.773, 23.181], [3.143, 0.85, 15.51], [3.986, 6.01, 23.281], [2.714, 9.268, 19.349], [7.877, 2.017, 17.576], [5.786, 1.086, 14.155], [-0.048, 4.67, 13.821], [4.102, 2.107, 23.32], [8.01, 0.658, 23.323], [8.759, 10.715, 19.069], [8.101, 1.871, 20.952], [10.074, 9.259, 18.923], [5.71, 6.599, 12.696], [6.767, 7.7, 22.494], [1.204, 3.966, 21.712], [5.064, 7.723, 23.714], [-0.216, 3.89, 23.3], [2.96, 2.92, 17.474], [5.306, 6.529, 19.059], [1.171, 4.196, 18.078], [3.365, 0.353, 18.198], [7.068, 10.551, 17.902], [1.01, 10.397, 19.806], [4.819, 3.917, 19.578], [9.36, 9.48, 23.116], [2.512, 7.373, 20.309], [3.635, 5.786, 19.657], [10.222, 7.721, 20.083], [9.162, 2.235, 19.19], [7.826, 8.458, 23.887], [8.113, 6.583, 21.35], [8.976, 5.51, 22.874], [5.493, 2.357, 21.887], [4.652, 2.129, 18.433], [2.516, 2.517, 22.239], [4.696, 5.797, 21.466], [5.938, 0.76, 19.444], [2.132, 5.423, 22.718], [2.781, 0.399, 23.48], [8.285, 9.414, 21.406], [6.188, 4.279, 21.732], [0.093, 0.474, 16.286], [3.201, 10.08, 21.134], [0.522, 2.23, 18.272], [10.059, 7.17, 23.36], [3.975, 9.337, 22.95], [6.382, 5.106, 18.408], [3.94, 2.008, 14.174], [4.433, 4.057, 23.795], [5.294, 0.418, 23.44], [7.821, 3.697, 22.779], [1.215, 8.898, 17.848], [9.772, 4.193, 18.983], [9.22, 6.029, 19.625], [7.4, 4.51, 20.062], [9.187, 2.202, 22.657], [6.155, 8.996, 16.92], [0.008, 0.752, 23.268], [3.612, 8.204, 17.863], [6.816, 2.297, 15.686], [6.63, 0.517, 21.815], [2.03, 7.255, 16.954], [5.87, 5.92, 16.435], [2.679, 7.75, 23.176], [1.489, 0.621, 21.747], [0.555, 6.2, 17.998], [1.096, 7.228, 21.969], [5.601, 9.171, 21.547], [0.142, 2.253, 21.077], [-0.119, 5.491, 21.318], [0.638, 9.196, 22.083], [5.264, 3.41, 14.849], [7.387, 7.29, 16.421], [5.661, 3.381, 12.016], [6.285, 7.286, 13.415], [7.92, 6.486, 18.184], [4.216, 9.672, 16.504], [7.298, 10.607, 13.274], [1.232, 8.248, 14.045], [8.76, 6.066, 15.482], [3.02, 5.521, 17.562], [1.766, 1.166, 17.061], [8.069, 0.336, 15.283], [4.371, 4.6, 16.13], [2.04, 4.418, 19.918], [2.686, 8.605, 15.44], [1.625, 6.324, 15.036], [5.737, 3.479, 17.272], [8.864, 9.084, 17.062], [0.334, 4.227, 16.069], [2.658, 3.889, 14.646], [6.134, 4.554, 10.063], [5.888, 3.957, 11.026]]}, "run_times": ["melt and quench of 2 cells with the learned potential PET-MAD, 64 runs (165 atoms): 2,082 to 5,912 s each on 4 vCPUs (AMD EPYC, Intel Xeon).", "r²SCAN relaxation, 128 runs (165 atoms): 123 to 1,053 s each on 16 vCPUs (AMD EPYC, Intel Xeon).", "HSE06 single point, 4 runs (165 atoms): 531 to 640 s each on 16 vCPUs (AMD EPYC, Intel Xeon)."]}